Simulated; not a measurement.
{"formula": "SrAl2O4", "space_group": "P2_1", "property": "the gap and the moments in a hybrid functional", "method": {"name": "a hybrid functional, starting from the crystal as relaxed in r²SCAN", "program": "dft", "settings": {"hybrid": "r2SCAN0"}, "run_in": "r²SCAN0", "as_run": ["The DFT code calculated the crystal as relaxed in r²SCAN, with no atom moved, in r²SCAN0, which has 25% exact exchange at every range, with the rest of exchange and correlation from r²SCAN."], "in_general": "Bands and any moments are made self-consistent in the hybrid from the ground state's magnetic order, with atoms held and without spin–orbit coupling. The less a crystal screens, the more exact exchange it needs. In our tests against 125 nonmagnetic solids' measured gaps, HSE06 was mostly nearer where PBE0 gave under 5 eV, which averaged 0.5 too wide. PBE0 was nearer above. Beyond 6.5 eV both fell short. The DFT code gives the levels and the moments, and our own scripts find the band edges among them."}, "notes": ["The DFT code calculated the crystal as relaxed in r²SCAN, with no atom moved, in r²SCAN0, which has 25% exact exchange at every range, with the rest of exchange and correlation from r²SCAN."], "structure": {"cell": {"a": 5.164, "b": 8.808, "c": 8.445, "beta": 93.5}, "sites": [["Sr", "2a", 0.199, 0, 0.0303], ["Sr", "2a", 0.2516, 0.9929, 0.4898], ["Al", "2a", 0.2, 0.323, 0.32], ["Al", "2a", 0.2222, 0.3247, 0.7082], ["Al", "2a", 0.2713, 0.6547, 0.2], ["Al", "2a", 0.2883, 0.662, 0.8099], ["O", "2a", 0.0623, 0.1985, 0.8287], ["O", "2a", 0.0979, 0.8276, 0.7941], ["O", "2a", 0.1016, 0.5093, 0.7322], ["O", "2a", 0.1181, 0.275, 0.5131], ["O", "2a", 0.3439, 0.5027, 0.3282], ["O", "2a", 0.3541, 0.6064, 0.0082], ["O", "2a", 0.4083, 0.1769, 0.2687], ["O", "2a", 0.4369, 0.8218, 0.2639]], "relaxed_in": "r²SCAN", "starting_structure": "a measured one from the Crystallography Open Database"}, "values": {"band_gap_by_r²SCAN0_in_eV": 7.04}, "notes_on_the_results": {"notes": ["Band gap (r²SCAN0): 7.04 eV, indirect, from the zone-boundary point k = (0.5, 0, 0) to Γ. The least direct gap is 7.13 eV, at Γ. r²SCAN's own gap is 4.92 eV, and its least direct gap is 5.01 eV. Here k is in the reciprocal axes of the conventional cell."]}, "run_times": {"this_calculation": ["r²SCAN0 single point with band energies (28 atoms, 16 k-points, bands at 4 k-points): 42 s on 16 vCPUs (Intel Xeon)."]}}